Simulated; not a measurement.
{"material": "monolayer arsenene on PtTe", "family": "contacts to monolayer semiconductors", "design": {"channel": "arsenene", "contact": "PtTe", "face": null}, "system": "monolayer arsenene on PtTe", "channel": "arsenene", "contact": "PtTe", "contact_structure": "rhombohedral", "contact_face": "(0001)", "method": "One unstrained sheet on a slab of the contact, relaxed in r²SCAN+rVV10 by our DFT code, with 0.1 eV of Gaussian smearing, from a structure that the learned potential PET-MAD had chosen and relaxed. The free sheet's HSE06 band edges, with spin–orbit shifts from r²SCAN in VASP, are placed by the electrostatic potential at the sheet's innermost atoms. The values are the cells' weighted mean.", "check_against_measurements": {"summary": "Against published spectra of 18 monolayers on clean conductors (such as those of Bruix et al.), hole barriers were 0.20 eV off (root mean square, and 0.64 at worst), and the change from one channel to another 0.13 eV off, while three monolayer transistors' electron barriers (Xing et al. and Liu et al.) were 0.16 to 0.63 eV under the calculated ones. The change from one contact to another is much less sure: in those spectra it was 0.23 eV off, no better than predicting no change (0.20), and in devices, mostly of thicker flakes that were calculated as one sheet, it was 0.34 eV off against 0.42, a gain that rests on one laboratory's series, with only 5 of 14 large calculated changes measured at half their size or more. One more measured contact gave no result, as its relaxation didn't settle. A later comparison, with one spectrum each of MoSSe, WSSe, PtTe₂, phosphorene, arsenene and PbI₂ (such as that of Sakano et al.), was worse: their hole barriers were 0.38 eV off (0.73 for phosphorene), and a change of channel 0.41 eV, against 0.73 for predicting none. Beyond those, only the dichalcogenides of Mo and W, PtSe₂, InSe and GaSe were compared. The other properties, the metallic compounds and most of the other contacts weren't.", "properties": {"electron barrier": {"bar": "missed, with an error of 0.23 eV in a change of contact in spectra, against 0.20 for predicting no change, though it met the bar in devices and, over all the spectra, for a change of channel", "least_change_taken_as_resolved": "0.45 eV"}, "hole barrier": {"bar": "missed, with an error of 0.23 eV in a change of contact in spectra, against 0.20 for predicting no change, though it met the bar in devices and, over all the spectra, for a change of channel", "least_change_taken_as_resolved": "0.45 eV"}}, "failed": {"a barrier's change between two contacts, against spectra": "an error in a change of 0.23 eV, against a bar of 0.40 and 0.20 for predicting no change, though it beat that against devices"}}, "limits": "This is an ideal, clean and static contact to an undoped sheet, unlike a metal that is evaporated straight onto one. The free sheet's edges are moved rigidly, which leaves out the contact's screening of the gap and the mixing of their states. Barriers read from transistors can be far lower. Only pure Fe, Co and Ni have spin, and no charge density wave is looked for. The sheet can shift one thin slab's work function by up to about 0.3 eV.", "definitions": "The electron barrier is the sheet's conduction edge less the Fermi level, and the hole barrier the Fermi level less its valence edge. The spacing is between the two facing planes of atoms. The work of separation parts the two without letting either relax.", "free_sheet": {"structure": "buckled honeycomb", "lattice_A": [3.559, 3.559], "ionisation_energy_eV": 5.683, "electron_affinity_eV": 3.578}, "values": {"electron_barrier_eV": 1.105, "hole_barrier_eV": 1.0, "work_function_of_slab_underside_eV": 4.763, "vacuum_level_change_on_adding_sheet_eV": -0.075, "rigid_work_of_separation_J_per_m2": 0.331, "spacing_between_outer_planes_A": 3.285}, "cells": [{"contact_thickness": "2 layers", "contact_strains": [-0.0032, -0.0032], "area_A2": 175.55, "weight": 1, "values": {"electron_barrier_eV": 1.105, "hole_barrier_eV": 1.0, "work_function_of_slab_underside_eV": 4.763, "vacuum_level_change_on_adding_sheet_eV": -0.075, "rigid_work_of_separation_J_per_m2": 0.331, "spacing_between_outer_planes_A": 3.285}, "largest_force_eV_per_A": 0.018, "structure_from_learned_potential": {"cell_A": [[14.238, 0.0, 0.0], [-7.119, 12.33, 0.0], [0.0, 0.0, 29.994]], "symbols": ["As", "As", "As", "As", "As", "As", "As", "As", "As", "As", "As", "As", "As", "As", "As", "As", "As", "As", "As", "As", "As", "As", "As", "As", "As", "As", "As", "As", "As", "As", "As", "As", "Te", "Te", "Te", "Te", "Te", "Te", "Te", "Te", "Te", "Te", "Te", "Te", "Te", "Pt", "Pt", "Pt", "Pt", "Pt", "Pt", "Pt", "Pt", "Pt", "Pt", "Pt", "Pt", "Pt", "Pt", "Pt", "Pt", "Pt", "Pt", "Pt", "Pt", "Pt", "Pt", "Pt", "Pt", "Pt", "Pt", "Te", "Te", "Te", "Te", "Te", "Te", "Te", "Te", "Te", "Te", "Te", "Te", "Te", "Te", "Te", "Te", "Te", "Te", "Te", "Te", "Te", "Te", "Te", "Te", "Te", "Te", "Pt", "Pt", "Pt", "Pt", "Pt", "Pt", "Pt", "Pt", "Pt", "Pt", "Pt", "Pt", "Pt", "Pt", "Pt", "Pt", "Pt", "Pt", "Pt", "Pt", "Pt", "Pt", "Pt", "Pt", "Pt", "Pt", "Te", "Te", "Te", "Te", "Te", "Te", "Te", "Te", "Te", "Te", "Te", "Te", "Te"], "positions_A": [[-0.458, 1.602, 21.267], [1.23, 2.597, 22.799], [-2.239, 4.642, 21.228], [-0.524, 5.714, 22.677], [-4.044, 7.669, 21.188], [-2.262, 8.75, 22.531], [-5.829, 10.8, 21.214], [-4.065, 11.801, 22.64], [3.053, 1.637, 21.442], [4.834, 2.517, 22.937], [1.373, 4.691, 21.481], [3.063, 5.703, 22.994], [-0.406, 7.734, 21.24], [1.306, 8.786, 22.687], [-2.293, 10.838, 21.195], [-0.497, 11.775, 22.622], [6.552, 1.583, 21.398], [8.428, 2.506, 22.727], [4.847, 4.629, 21.653], [6.704, 5.646, 22.933], [3.16, 7.67, 21.478], [4.931, 8.786, 22.776], [1.318, 10.793, 21.229], [3.096, 11.82, 22.599], [10.165, 1.547, 21.227], [11.951, 2.586, 22.602], [8.352, 4.584, 21.403], [10.223, 5.652, 22.628], [6.648, 7.616, 21.421], [8.481, 8.749, 22.62], [4.89, 10.756, 21.255], [6.65, 11.84, 22.606], [-0.003, -0.004, 17.903], [3.855, 0.934, 17.912], [1.084, 3.767, 17.911], [-1.662, 6.632, 17.917], [-4.379, 9.5, 17.918], [7.694, 1.904, 17.907], [4.931, 4.749, 17.914], [2.162, 7.585, 17.916], [-0.54, 10.426, 17.915], [11.502, 2.843, 17.9], [8.765, 5.719, 17.913], [6.004, 8.567, 17.913], [3.278, 11.392, 17.9], [5.466, 10.762, 16.634], [-4.925, 11.703, 16.652], [-0.552, 2.202, 16.635], [10.943, 5.056, 16.649], [8.203, 7.926, 16.664], [6.045, 0.315, 16.659], [3.291, 3.153, 16.671], [0.533, 5.991, 16.666], [-2.193, 8.851, 16.664], [9.864, 1.268, 16.628], [7.126, 4.122, 16.665], [4.366, 6.963, 16.671], [1.642, 9.799, 16.649], [1.649, 1.585, 15.161], [5.485, 2.536, 15.178], [2.733, 5.372, 15.183], [-0.004, 8.212, 15.173], [-2.728, 11.071, 15.172], [9.305, 3.486, 15.154], [6.562, 6.338, 15.18], [3.828, 9.171, 15.159], [1.103, 12.014, 15.153], [-1.104, 4.422, 15.159], [-3.844, 7.281, 15.173], [7.663, 10.132, 15.16], [12.046, 0.637, 15.136], [0.008, 0.011, 13.887], [3.845, 0.955, 13.91], [1.095, 3.799, 13.905], [-1.653, 6.642, 13.909], [-4.377, 9.496, 13.909], [7.665, 1.9, 13.898], [4.927, 4.748, 13.92], [2.186, 7.581, 13.91], [-0.544, 10.428, 13.906], [11.492, 2.854, 13.884], [8.75, 5.705, 13.908], [6.023, 8.544, 13.903], [3.288, 11.379, 13.883], [5.476, 10.749, 11.016], [-4.928, 11.698, 11.016], [-0.548, 2.213, 11.016], [10.952, 5.058, 11.016], [8.214, 7.904, 11.016], [6.024, 0.316, 11.016], [3.286, 3.162, 11.016], [0.548, 6.007, 11.016], [-2.19, 8.852, 11.016], [9.857, 1.265, 11.016], [7.119, 4.11, 11.016], [4.381, 6.956, 11.016], [1.643, 9.801, 11.016], [3.833, 9.169, 9.748], [7.666, 10.117, 9.748], [12.047, 0.632, 9.748], [9.309, 3.478, 9.748], [6.571, 6.323, 9.748], [-2.738, 11.066, 9.748], [1.643, 1.581, 9.748], [-1.095, 4.426, 9.748], [-3.833, 7.272, 9.748], [1.095, 12.014, 9.748], [5.476, 2.529, 9.748], [2.738, 5.375, 9.748], [0.0, 8.22, 9.748], [0.0, 0.0, 8.248], [3.833, 0.948, 8.248], [1.095, 3.794, 8.248], [-1.643, 6.639, 8.248], [-4.381, 9.485, 8.248], [7.666, 1.897, 8.248], [4.928, 4.742, 8.248], [2.19, 7.588, 8.248], [-0.548, 10.433, 8.248], [11.5, 2.845, 8.248], [8.762, 5.691, 8.248], [6.024, 8.536, 8.248], [3.286, 11.382, 8.248], [5.476, 10.749, 7.0], [-4.928, 11.698, 7.0], [-0.548, 2.213, 7.0], [10.952, 5.058, 7.0], [8.214, 7.904, 7.0], [6.024, 0.316, 7.0], [3.286, 3.162, 7.0], [0.548, 6.007, 7.0], [-2.19, 8.852, 7.0], [9.857, 1.265, 7.0], [7.119, 4.11, 7.0], [4.381, 6.956, 7.0], [1.643, 9.801, 7.0]]}, "structure_after_dft": {"cell_A": [[14.238, 0.0, 0.0], [-7.119, 12.33, 0.0], [0.0, 0.0, 29.994]], "symbols": ["As", "As", "As", "As", "As", "As", "As", "As", "As", "As", "As", "As", "As", "As", "As", "As", "As", "As", "As", "As", "As", "As", "As", "As", "As", "As", "As", "As", "As", "As", "As", "As", "Te", "Te", "Te", "Te", "Te", "Te", "Te", "Te", "Te", "Te", "Te", "Te", "Te", "Pt", "Pt", "Pt", "Pt", "Pt", "Pt", "Pt", "Pt", "Pt", "Pt", "Pt", "Pt", "Pt", "Pt", "Pt", "Pt", "Pt", "Pt", "Pt", "Pt", "Pt", "Pt", "Pt", "Pt", "Pt", "Pt", "Te", "Te", "Te", "Te", "Te", "Te", "Te", "Te", "Te", "Te", "Te", "Te", "Te", "Te", "Te", "Te", "Te", "Te", "Te", "Te", "Te", "Te", "Te", "Te", "Te", "Te", "Pt", "Pt", "Pt", "Pt", "Pt", "Pt", "Pt", "Pt", "Pt", "Pt", "Pt", "Pt", "Pt", "Pt", "Pt", "Pt", "Pt", "Pt", "Pt", "Pt", "Pt", "Pt", "Pt", "Pt", "Pt", "Pt", "Te", "Te", "Te", "Te", "Te", "Te", "Te", "Te", "Te", "Te", "Te", "Te", "Te"], "positions_A": [[-0.464, 1.597, 21.161], [1.233, 2.592, 22.67], [-2.238, 4.607, 21.049], [-0.533, 5.739, 22.452], [-4.067, 7.652, 20.895], [-2.266, 8.749, 22.191], [-5.858, 10.817, 21.013], [-4.053, 11.776, 22.403], [3.058, 1.65, 21.293], [4.833, 2.504, 22.793], [1.388, 4.666, 21.34], [3.054, 5.711, 22.853], [-0.383, 7.716, 20.968], [1.275, 8.782, 22.477], [-2.29, 10.865, 20.911], [-0.518, 11.751, 22.397], [6.568, 1.607, 21.259], [8.43, 2.511, 22.606], [4.843, 4.63, 21.537], [6.716, 5.655, 22.776], [3.158, 7.668, 21.337], [4.93, 8.787, 22.644], [1.342, 10.807, 21.059], [3.087, 11.811, 22.494], [10.171, 1.543, 21.133], [11.95, 2.598, 22.49], [8.34, 4.575, 21.25], [10.228, 5.678, 22.398], [6.608, 7.618, 21.258], [8.502, 8.742, 22.366], [4.878, 10.766, 21.15], [6.665, 11.834, 22.478], [-0.01, -0.002, 17.864], [3.864, 0.934, 17.884], [1.08, 3.753, 17.878], [-1.668, 6.617, 17.892], [-4.38, 9.506, 17.895], [7.71, 1.905, 17.874], [4.932, 4.748, 17.883], [2.162, 7.58, 17.88], [-0.525, 10.42, 17.887], [11.501, 2.829, 17.862], [8.76, 5.717, 17.881], [5.997, 8.576, 17.878], [3.284, 11.395, 17.862], [5.466, 10.765, 16.602], [-4.924, 11.71, 16.641], [-0.556, 2.201, 16.604], [10.938, 5.047, 16.633], [8.201, 7.93, 16.658], [6.054, 0.314, 16.652], [3.291, 3.154, 16.658], [0.532, 5.983, 16.658], [-2.19, 8.847, 16.668], [9.867, 1.263, 16.592], [7.125, 4.117, 16.648], [4.37, 6.963, 16.655], [1.653, 9.796, 16.627], [1.653, 1.588, 15.147], [5.483, 2.528, 15.169], [2.734, 5.369, 15.174], [-0.003, 8.204, 15.171], [-2.724, 11.066, 15.175], [9.296, 3.481, 15.135], [6.566, 6.333, 15.171], [3.836, 9.16, 15.139], [1.102, 12.002, 15.135], [-1.108, 4.424, 15.145], [-3.845, 7.278, 15.175], [7.672, 10.132, 15.148], [12.048, 0.634, 15.105], [0.016, 0.009, 13.875], [3.846, 0.946, 13.904], [1.092, 3.802, 13.896], [-1.658, 6.644, 13.906], [-4.37, 9.492, 13.909], [7.658, 1.889, 13.888], [4.927, 4.743, 13.913], [2.185, 7.574, 13.901], [-0.548, 10.415, 13.902], [11.487, 2.855, 13.871], [8.751, 5.704, 13.9], [6.034, 8.539, 13.894], [3.287, 11.368, 13.87], [5.476, 10.749, 11.122], [-4.928, 11.698, 11.122], [-0.548, 2.213, 11.122], [10.952, 5.058, 11.122], [8.214, 7.904, 11.122], [6.024, 0.316, 11.122], [3.286, 3.162, 11.122], [0.548, 6.007, 11.122], [-2.19, 8.852, 11.122], [9.857, 1.265, 11.122], [7.119, 4.11, 11.122], [4.381, 6.956, 11.122], [1.643, 9.801, 11.122], [3.833, 9.169, 9.864], [7.666, 10.117, 9.864], [12.047, 0.632, 9.864], [9.309, 3.478, 9.864], [6.571, 6.323, 9.864], [-2.738, 11.066, 9.864], [1.643, 1.581, 9.864], [-1.095, 4.426, 9.864], [-3.833, 7.272, 9.864], [1.095, 12.014, 9.864], [5.476, 2.529, 9.864], [2.738, 5.375, 9.864], [0.0, 8.22, 9.864], [0.0, 0.0, 8.388], [3.833, 0.948, 8.388], [1.095, 3.794, 8.388], [-1.643, 6.639, 8.388], [-4.381, 9.485, 8.388], [7.666, 1.897, 8.388], [4.928, 4.742, 8.388], [2.19, 7.588, 8.388], [-0.548, 10.433, 8.388], [11.5, 2.845, 8.388], [8.762, 5.691, 8.388], [6.024, 8.536, 8.388], [3.286, 11.382, 8.388], [5.476, 10.749, 7.139], [-4.928, 11.698, 7.139], [-0.548, 2.213, 7.139], [10.952, 5.058, 7.139], [8.214, 7.904, 7.139], [6.024, 0.316, 7.139], [3.286, 3.162, 7.139], [0.548, 6.007, 7.139], [-2.19, 8.852, 7.139], [9.857, 1.265, 7.139], [7.119, 4.11, 7.139], [4.381, 6.956, 7.139], [1.643, 9.801, 7.139]]}}], "notes_on_the_results": {"notes": ["the atoms of the sheet's lowest plane differ in height by 0.6 Å, so the barriers are means over unlike places"]}, "run_times": ["starting structure from the learned potential PET-MAD (136 atoms): 56 s on 16 vCPUs (AMD EPYC).", "r²SCAN+rVV10 relaxation in our DFT code (136 atoms): 2,360 s on 60 vCPUs (AMD EPYC).", "r²SCAN+rVV10 single point in our DFT code (136 atoms): 415 s on 60 vCPUs (AMD EPYC).", "r²SCAN+rVV10 single points on the whole and its two parts in our DFT code (136 atoms): 330 s on 60 vCPUs (AMD EPYC)."]}